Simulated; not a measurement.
{"formula": "AgSnTe2", "space_group": "R-3m", "property": "relaxed structure and formation energy", "method": {"name": "r²SCAN+rVV10", "program": "dft", "known_error": "On compounds with a large volume per atom in our tests, it missed measured formation enthalpies by 0.06 eV per atom and volumes by 1.7% on average. Its competing phases and elements may have used one too. Put on one zero, their energies agreed within 0.13 meV per atom in nine of ten, but about one magnetic run in fifty ended in another state."}, "notes": ["A learned potential took the relaxation's first steps, and DFT finished it. No distortion of lower symmetry was looked for, except any that an order of spins or orbitals brings, so the crystal may be unstable against one.", "The values with spin–orbit coupling rest on a further run, with no atom moved. All the others leave it out.", "The hull is built from a list of measured and predicted phases of these elements, in the same method. Most of those were relaxed by a learned potential and then loosely by DFT, which in a few left the potential's cell as it was.", "In our tests the cohesive energies of 22 transition metals missed by 0.4 eV per atom on average, and a compound carries its elements' errors in proportion.", "The states at the Fermi level are averaged over about 0.1 eV.", "The formation energy is relative to fcc Ag, grey Sn and trigonal Te."], "caution": "Some of these results are doubtful; see the notes after them.", "values": {"formation_energy_eV_per_atom": -0.208, "energy_above_hull_meV_per_atom": 0, "cohesive_energy_eV_per_atom": 3.12, "band_gap_eV": 0.0, "states_at_fermi_level_per_eV_per_atom": 0.22, "unenhanced_sommerfeld_coefficient_mJ_per_K2_per_mol_of_atoms": 0.52, "density_g_per_cm3": 7.35, "volume_Å3_per_atom": 27.21, "magnetic_order": "none", "formation_energy_with_spin_orbit_eV_per_atom": -0.199, "band_gap_with_spin_orbit_eV": 0.0, "states_at_fermi_level_with_spin_orbit_per_eV_per_atom": 0.23, "dimensions_of_bonding": 3, "is_polar": false, "nearest_neighbours_Å": {"Ag–Te": 2.96, "Sn–Te": 3.06}, "neighbours": {"Ag": "6 Te at 2.96 Å [AgTe₆ octahedron]", "Sn": "6 Te at 3.06 Å [SnTe₆ octahedron]", "Te": "3 Ag at 2.96 Å and 3 Sn at 3.06 Å"}, "lowest_mixture_of_other_formulas": [{"formula": "AgSn2Te4", "space_group": "R-3m", "share_of_atoms": 0.438, "formation_energy_eV_per_atom": -0.198, "structure_is_from": "Alexandria"}, {"formula": "Ag2Te", "space_group": "P2_1/c", "share_of_atoms": 0.281, "formation_energy_eV_per_atom": -0.081, "structure_is_from": "the Materials Project"}, {"formula": "Sn4Te5", "space_group": "P-3m1", "share_of_atoms": 0.281, "formation_energy_eV_per_atom": -0.26, "structure_is_by_analogy": true}], "energy_above_that_mixture_meV_per_atom": -26}, "structure": {"cell": {"a": 4.263, "c": 20.75}, "sites": [["Ag", "3a", 0, 0, 0], ["Sn", "3b", 0, 0, 0.5], ["Te", "6c", 0, 0, 0.2539]], "relaxed_in": "r²SCAN+rVV10", "before_relaxation": {"source": "a calculated one from the Open Quantum Materials Database", "space_group": "R-3m", "cell": {"a": 4.307, "c": 20.928}, "sites": [["Ag", "3a", 0, 0, 0], ["Sn", "3b", 0, 0, 0.5], ["Te", "6c", 0, 0, 0.2543]]}}, "notes_on_the_results": {"notes": ["Through its 6 Te, Ag shares edges with 6 Ag and 6 Sn, and corners with 6 Sn. Through its 6 Te, Sn shares edges with 6 Ag and 6 Sn, and corners with 6 Ag.", "Learned potentials relaxed some other structures of this formula and put them higher, and DFT didn't calculate them, so one may still be lower. The nearest is in space group P4/mmm, and is estimated to lie about 55 meV per atom higher.", "The relaxed crystal is itself among the listed phases, one built by analogy with a form of AgSnSe₂.", "No lower state came from starting with parallel spins."]}, "run_times": {"relaxation_and_ground_state": ["The learned potential PET-MAD, first guess at the structure, which DFT may not use (4 atoms): 12 s on 4 vCPUs (Intel Xeon).", "r²SCAN+rVV10 single point, 4 runs (4 atoms): from 8 s (108 k-points, spin-polarised) to 11 s (338 k-points, spin-polarised, light settings) on 4 vCPUs (AMD EPYC), summing to 38 s.", "r²SCAN+rVV10 relaxation (4 atoms, 392 k-points, 5 steps): 15 s on 4 vCPUs (AMD EPYC).", "r²SCAN+rVV10 relaxation (4 atoms, 2,048 k-points, 5 steps): 16 s on 16 vCPUs (AMD EPYC).", "r²SCAN+rVV10 single point with band energies (4 atoms, 500 k-points, bands at 213 k-points): 20 s on 4 vCPUs (AMD EPYC).", "r²SCAN+rVV10 single point with density of states (4 atoms, 1,372 k-points): 14 s on 4 vCPUs (AMD EPYC).", "r²SCAN+rVV10+SOC single point with density of states (4 atoms, 1,372 k-points): 14 s on 16 vCPUs (AMD EPYC).", "Together these used 15 vCPU-minutes."]}}